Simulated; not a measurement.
{"step": "Al(CH3)2Cl* → Al(CH3)2* + Cl*", "covered_by": "CH3*, 12 in the cell, or 8.6 a nm²", "face": "Al₃Ti(110)", "about": "Part of a network of reactions for the thermal atomic layer deposition of Al3Ti on itself. The slab was cut from the crystal at rev-vdW-DF2's lattice (a = 3.833, c = 8.610 Å), and is 8.1 Å thick, with its lowest 57% of atoms held and Al outermost. In rev-vdW-DF2 it had the lowest surface energy of 23 endings of 9 low-index faces that aren't polar, each in its smallest cell, at chemical potentials midway between those of the film's equilibria with its two neighbouring solids. In rev-vdW-DF2's tests of this slab with Cl, CO and an adatom, a finer k-mesh than the energies' moved an energy of adsorption by up to 0.03 eV (1.9%), a wider cell (where the site was the same) by 0.007 eV (0.5%), and more held layers by 0.07 eV (4.5%), where the percentages are of those energies' mean size.", "method": "Plane-wave PAW DFT in our DFT code. rev-vdW-DF2 made the structures and vibrations, from starts that learned potentials proposed, and r²SCAN+rVV10, optB88-vdW and RPBE are single points on those structures. optB88-vdW is close kin to rev-vdW-DF2, so their agreement shows little. RPBE has no dispersion, so it binds large fragments too weakly, to the slab and to each other. A star marks what is adsorbed. Energies are electronic, with no zero-point energy unless they say so. PET-MAD ran with D3 dispersion. The slab is Al66Ti18, with its lowest 48 atoms held, in a cell of 1.40 nm² by 25 Å, with a dipole correction. Its k-mesh is 2×2 shifted for structures and 3×3 shifted for energies, which are extrapolated from a Gaussian smearing of 0.2 eV. Each energy had a search for lower electronic states. rev-vdW-DF2's also tested for a magnet, and the other methods have spin only where it found one. In a bond or a structure the slab's atoms are marked (s) and the layer's (l), and z is from the slab's highest atom under the layer alone. Atoms count as bonded within 1.22 times the sum of their covalent radii plus 0.1 Å, and hollows of different stacking aren't told apart. Wavenumbers are with the slab held still, so by the reduced mass the stretch of a bond to one of its atoms is too low, by up to about half where that atom is much the lighter. The layer is held still too, so the stretch of a heavy atom's bond to one of its light atoms can be several times too low. The layer's copies are spectators, and whatever the equation names is added to them. Every structure has that same count, which stay whole on the slab but are arranged anew, and its energy is taken against the layer alone, as its own search arranged it, which needn't be the lowest way. What is added can squeeze the spectators into the rest of a small cell, which can cost more than on a wide face at this coverage. Only a metal atom that is added, bare or in a complex, may bond to spectators, and not if one of its ligands is their like. Any other bond to one counts as another species, and so as another step. Whether such a layer would form, or last at a process's temperature, isn't tested here. Each reactant and product is at its lowest found, in a cell of its own with the whole layer. But Al(CH3)2Cl* was sought by landing the free molecule, so a lower form may lie behind a barrier. A path may pass through such a form, and the values still count from the given one.", "the_layer_alone_in_rev-vdW-DF2": {"copies_by_their_bonds": {"C to 1 Al": 12}}, "search": "The learned potential PET-MAD began 36 scans and 80 guesses with the bonds half made, tried tops in 112 further arrangements of the spectators, and refined the lowest. DFT tried 1 of its lowest paths, and a lower one may exist. Moves between sites, of the spectators too, are taken to be faster than the step.", "known_errors": ["Against 15 barriers of small molecules on Ru, Rh, Ir and NiAl, derived from measurements (three are those of functionals that match molecular beams, one of them RPBE), the mean absolute error was 0.41 eV (46% of the mean size) in rev-vdW-DF2, 0.50 (55%) in r²SCAN+rVV10, 0.35 (39%) in optB88-vdW and 0.16 (18%) in RPBE. On average rev-vdW-DF2 put the 7 from the gas 0.56 eV (77%) too low, the 5 splittings on the surface 0.29 eV (31%) too low and the 3 recombinations 0.28 eV (22%) too high. In rev-vdW-DF2, 29 differences between them of over 0.2 eV (0.87 on average) were 58% off, and 86% had the right sign. So rev-vdW-DF2 missed our pass mark (0.2 eV and 25%, with differences under 50% off and 85% right in sign). RPBE met it. Trends between faces are barely tested. No measured case had a halogen, a precursor or a large ligand, or was on Mo or a silicide.", "In all 26 whole reactions that were checked against tabulated enthalpies (of metal halides, carbonyls and RuO₄), all four methods put the way from the gaseous precursor to the film too far uphill, by a mean 1.6 to 1.9 eV a molecule (47% to 57% of the mean size). Their spread doesn't show this error, and how it's shared among the steps is unknown.", "That check is of clean faces. Among spectators only two values were checked, water's binding among O on Ru and CO's barrier to burning among O on Rh (with 0.44 of a layer, against the measured 0.5), and the mean absolute error was 0.18 eV (20% of the mean size) in rev-vdW-DF2, 0.33 (37%) in r²SCAN+rVV10, 0.18 (21%) in optB88-vdW and 0.27 (30%) in RPBE. These are too few for a pass.", "A lower arrangement may exist. A fragment that is no step's reactant has seldom had such a start.", "Of 161 random states and tops on covered faces, a search twice as long from another seed found one lower by over 0.1 eV for 29 (18%), by 1.12 eV at most, and only a higher one for 25. It found one for 1 of the 2 that had none.", "In 14 random cases with no spin in the narrower cells, VASP's r²SCAN+rVV10 gave the saddles' heights over their two ends within 0.008 eV of this program's on average (1.0% of their mean size), and 0.04 eV at worst."], "outcome": "The top is a saddle that was converged on DFT's forces, with a negative curvature along its mode. DFT relaxations from its two sides gave the structures before and after it. Those could stop at 0.05 eV/Å, so either may be a shelf and no true minimum.", "top_above_the_free_molecule_eV": {"covered": {"rev-vdW-DF2": 2.34, "r²SCAN+rVV10": 2.21, "optB88-vdW": 2.75, "RPBE": 4.87, "range": "2.66 eV, 87% of their mean size (0.54 eV without RPBE)", "signs": "agree"}}, "in_rev-vdW-DF2": {"apart": {"Al(CH3)2*": "Al to 4 Al and 1 Ti"}, "along_the_path": {"before": {"eV_against_the_top_on_the_structures_mesh": -0.12, "parting_Al1–Cl10_Å": 2.44, "bonded": "Al to 4 Al and 1 Ti; C to 1 Al; Cl to 1 Al"}, "top": {"eV_against_the_top_on_the_structures_mesh": 0.0, "parting_Al1–Cl10_Å": 3.19, "bonded": "Al to 3 Al and 1 Ti; C to 1 Al; Cl to 2 Al"}, "after": {"eV_against_the_top_on_the_structures_mesh": -0.01, "parting_Al1–Cl10_Å": 3.39, "bonded": "Al to 3 Al and 1 Ti; C to 1 Al; Cl to 2 Al"}}, "at_the_top": {"bonds_to_the_slab_Å": {"Al1–Al(s)": [2.64, 2.81, 2.91], "Al1–Ti(s)": [2.76], "C6–Al(s)": [2.13], "Cl10–Al(s)": [2.42, 2.7]}, "own_bonds_Å": {"Al1–C2": 2.0, "Al1–C6": 2.21}, "bader_charge_e": "not given, as its basins were doubtful", "work_function_eV": {"the_layer_alone": 4.58, "with_it": 4.45}, "wavenumbers_cm-1": "89 111 127 154 169 204 211 236 252 258 286 391 406 508 588 636 660 712 1189 1206 1387 1393 1409 1416 2941 2996 3007 3034 3048 3094", "to_the_nearest_spectators_Å": ["H9–H(l) 1.89", "H9–H(l) 1.99", "Cl10–H(l) 2.33"]}}, "notes": ["Al(CH3)2Cl* has no energy on this layer, as no calculation of it there had given one.", "The clean face's top is no saddle.", "Where a top lies below the reactants or the products, the barrier is only the rise to the higher of those."], "doubts": ["Some of these results are doubtful; see the notes after them."], "notes_on_the_results": {"doubts": ["In rev-vdW-DF2 3 of 5 starts of Al(CH3)2* didn't stay as they were. The lowest of those moved an atom of the surface by 2.0 Å, 0.59 eV below the given state, which may be short-lived.", "In rev-vdW-DF2 4 of 6 starts of Al(CH3)2* on the clean face didn't stay as they were. The lowest of those became Al(CH3)* + CH3*, 0.07 eV below the given state, which may be short-lived.", "On a rigid slab the saddle has no imaginary mode, so its lowest one is left out of the rates.", "The top, with the layer, moves an atom of the slab by about 1.61 Å, so it doesn't simply lie on the face as that was cut.", "The layer itself may not last. In rev-vdW-DF2 a structure of it in which one of the slab's atoms left its site lay 0.73 eV lower, and was set aside."]}, "run_times": ["a search for a fragment's layers with the learned potential PET-MAD (172 atoms): 10,396 s on 16 vCPUs (AMD EPYC).", "anneals by molecular dynamics, and relaxations with a learned potential, and not DFT (132 atoms): 80 s on one shared H100.", "relaxations with a learned potential, and not DFT (132 atoms): 3 s on one shared H100.", "rev-vdW-DF2 relaxation of a slab in our DFT code, 5 runs (132 atoms): 74 to 676 s each on 16 vCPUs (AMD EPYC, Intel Xeon).", "rev-vdW-DF2 single point on a slab in our DFT code, with a search for lower electronic states, 5 runs (132 to 142 atoms): 18 to 607 s each on 16 vCPUs (AMD EPYC, Intel Xeon).", "a search for a fragment's poses with the learned potential PET-MAD (94 atoms): 1,115 s on 16 vCPUs (Intel Xeon).", "a search for a step's saddles with the learned potential PET-MAD, 2 runs (94 to 142 atoms): 1,293 to 3,940 s each on 16 vCPUs (AMD EPYC, Intel Xeon).", "a search for a fragment's poses among spectators with the learned potential PET-MAD (142 atoms): 1,124 s on 16 vCPUs (Intel Xeon).", "rev-vdW-DF2 search for a saddle and its ends in our DFT code, with the learned potential PET-MAD choosing the steps (142 atoms): 428 s on 16 vCPUs (AMD EPYC).", "r²SCAN+rVV10 single point on a slab in our DFT code, with a search for lower electronic states, 3 runs (132 to 142 atoms): 111 to 224 s each on 16 vCPUs (AMD EPYC, Intel Xeon).", "optB88-vdW single point on a slab in our DFT code, with a search for lower electronic states, 3 runs (132 to 142 atoms): 51 to 124 s each on 16 vCPUs (AMD EPYC, Intel Xeon).", "RPBE single point on a slab in our DFT code, with a search for lower electronic states, 3 runs (132 to 142 atoms): 41 to 55 s each on 16 vCPUs (AMD EPYC, Intel Xeon).", "rev-vdW-DF2 force constants of an adsorbate by finite differences in our DFT code, 2 runs (142 atoms): 533 to 633 s each on 16 vCPUs (AMD EPYC)."]}